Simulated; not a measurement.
{"formula": "LaAg3F6", "space_group": "P2_1/c", "property": "Bader charges", "method": {"name": "r²SCAN, with Bader's analysis of the density", "program": "our DFT code", "known_error": "In our tests on over 100 crystals, our DFT code's and VASP's mean charges of an element differed by 0.01 e in the median, and by about 0.3 e at most, in perchlorates, where our DFT code's match a calculation with all the electrons."}, "notes": ["A Bader charge is not an oxidation state: in a salt it's usually smaller, and in an alloy it also counts how the atoms share the space.", "Our own script averages the atoms' charges, and gives any maximum of the density on a bond between two like atoms of a non-metal or metalloid to those atoms.", "The remaining notes are on the crystal's structure and ground state.", "r²SCAN puts Cu's and Ag's filled d levels too high, so such a compound's gap is typically 1 to 2 eV too narrow, and can close."], "caution": "The crystal's structure or ground state is in some doubt; see the notes after the results.", "values": {"mean_charges_e": {"Ag": 0.74, "La": 2.37, "F": -0.77}, "mean_basin_volumes_Å3": {"Ag": 17.4, "La": 17.8, "F": 13.1}}, "structure": {"cell": {"a": 7.295, "b": 5.592, "c": 7.894, "beta": 112.22}, "sites": [["Ag", "2a", 0, 0, 0], ["Ag", "4e", 0.1524, 0.0109, 0.675], ["La", "2d", 0.5, 0, 0.5], ["F", "4e", 0.162, 0.1633, 0.3705], ["F", "4e", 0.239, 0.707, 0.4529], ["F", "4e", 0.4461, 0.2356, 0.2191]], "relaxed_in": "r²SCAN", "starting_structure": "a calculated one from the Alexandria database"}, "ground_state": {"method": "r²SCAN", "program": "our DFT code", "energy_above_hull_meV_per_atom": 98, "magnetic_order": "none"}, "notes_on_the_results": {"notes": ["The remaining notes are on the crystal's structure and ground state.", "The crystal's relaxation moved far from the starting structure."]}, "run_times": {"this_property": ["Our DFT code, r²SCAN single point with Bader charges (20 atoms, 144 k-points): 14 s on 16 vCPUs (AMD EPYC)."]}}